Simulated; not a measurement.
{"formula": "YCd4O(BO3)3", "space_group": "Cm", "property": "the gap in a hybrid made for molecules, with unscreened exchange at long range", "method": {"name": "a long-range corrected hybrid, starting from the crystal as relaxed in r²SCAN", "program": "dft", "settings": {"hybrid": "CAM-B3LYP"}, "run_in": "CAM-B3LYP", "as_run": ["The DFT code calculated the crystal as relaxed in r²SCAN, with no atom moved, in CAM-B3LYP, which has 19% exact exchange at short range and 65% at long range, with parameters fitted to molecules."], "in_general": "CAM-B3LYP (Yanai et al., 2004) and LC-ωPBE (Vydrov and Scuseria, 2006) lack a crystal's screening. Spin–orbit coupling and zero-point motion are left out. Allowing for those, in our tests CAM-B3LYP's gaps were 1 to 3 eV too wide in semiconductors and main-group oxides, and LC-ωPBE's 4 to 5, reaching 5 and 7 with partly filled d shells. CAM-B3LYP was within about 1 eV in alkali halides and alkaline-earth fluorides. The DFT code gives the levels and the moments. Our own scripts find the band edges, taking levels between the k-mesh's points from a like hybrid of shorter range."}, "notes": ["The DFT code calculated the crystal as relaxed in r²SCAN, with no atom moved, in CAM-B3LYP, which has 19% exact exchange at short range and 65% at long range, with parameters fitted to molecules."], "structure": {"cell": {"a": 7.924, "b": 15.726, "c": 3.491, "beta": 99.99}, "sites": [["Y", "2a", 0.0006, 0, -0.0041], ["Cd", "4b", 0.1401, 0.3882, 0.3351], ["Cd", "4b", 0.2615, 0.184, 0.6337], ["B", "2a", 0.3693, 0, 0.7062], ["B", "4b", 0.4513, 0.3039, 0.0868], ["O", "2a", 0.195, 0, 0.5832], ["O", "2a", 0.8236, 0, 0.4231], ["O", "4b", 0.0879, 0.1417, 0.0681], ["O", "4b", 0.2901, 0.324, 0.8919], ["O", "4b", 0.4556, 0.0763, 0.7671], ["O", "4b", 0.476, 0.2323, 0.3129]], "relaxed_in": "r²SCAN", "starting_structure": "a measured one from the Crystallography Open Database"}, "values": {"band_gap_by_CAM-B3LYP_in_eV": 6.92}, "notes_on_the_results": {"notes": ["Band gap (CAM-B3LYP): 6.92 eV, indirect, from the zone-boundary point k = (0, 1, 0) to Γ. The least direct gap is 7.09 eV, at Γ. r²SCAN's own gap is 2.66 eV, and its least direct gap is 2.81 eV. Here k is in the reciprocal axes of the conventional cell."]}, "run_times": {"this_calculation": ["CAM-B3LYP single point (18 atoms, 48 k-points): 9.6 min on 16 vCPUs (Intel Xeon).", "The DFT code, double-range-separated hybrid single point with band energies (18 atoms, 48 k-points, bands at 3 k-points): 18 min on 16 vCPUs (Intel Xeon).", "Together these used 7.4 vCPU-hours."]}}